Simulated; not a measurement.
{"formula": "CaPdPt2O6", "space_group": "Cmmm", "property": "band gap", "method": {"name": "HSE06, without phonons or spin–orbit coupling, but for the values that name the coupling", "program": "dft", "known_error": "We have no test on such crystals, and in our tests on nine compounds of Pd, Pt or Ir without moments, none an oxide, fluoride or chloride, HSE06 missed the measured gap by 0.3 eV on average, either way."}, "notes": ["The change that spin–orbit coupling makes to the gap is from HSE06 made self-consistent with it.", "Coordinates of k are in the reciprocal axes of the conventional cell."], "values": {"band_gap_eV": 1.85, "gap_type": "direct", "valence_top_at": "zone-boundary point k = (0, 1, 0.5)", "conduction_bottom_at": "zone-boundary point k = (0, 1, 0.5)", "least_direct_gap_eV": 1.85, "band_gap_with_spin_orbit_eV": 1.88, "least_direct_gap_with_spin_orbit_eV": 1.88}, "structure": {"cell": {"a": 7.23, "b": 10.198, "c": 3.206}, "sites": [["Ca", "2a", 0, 0, 0], ["Pd", "2b", 0.5, 0, 0], ["Pt", "4f", 0.25, 0.25, 0.5], ["O", "4j", 0, 0.1631, 0.5], ["O", "8p", 0.2064, 0.3695, 0]], "relaxed_in": "r²SCAN", "starting_structure": "a guess, made by putting other elements into another crystal's structure, and relaxing or resizing it with learned potentials"}, "ground_state": {"method": "r²SCAN", "program": "dft", "energy_above_hull_meV_per_atom": 0, "band_gap_eV": 0.65, "band_gap_with_spin_orbit_eV": 0.66, "magnetic_order": "none"}, "run_times": {"this_property": ["HSE06 single point with band energies, 2 runs (10 atoms): 10 s (45 k-points, bands at 1 k-point) and 20 s (150 k-points, bands at 5 k-points) on 16 vCPUs (AMD EPYC).", "HSE06+SOC single point with band energies (10 atoms, 45 k-points, bands at 1 k-point): 63 s on 16 vCPUs (AMD EPYC).", "Together these used 25 vCPU-minutes."]}}